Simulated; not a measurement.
{"formula": "MoS2", "space_group": "P-6m2", "property": "refractive index and optical absorption", "method": {"name": "r²SCAN+rVV10 by independent particles, moved to HSE06's gap, without excitons, local fields, phonons or spin–orbit coupling", "program": "dft", "known_error": "In our tests on 54 crystals with direct gaps over 1.2 eV, it missed the refractive index measured below the gap by 3% on average, while Abbe numbers were about a quarter too high, and absorption near the edge was often only half the measured."}, "notes": ["Local fields would lower the index and the absorption most for light polarised perpendicular to its layers. In our tests on four layered semiconductors, that index less the one within the layers was 0.2 to 0.6 too high, so a large birefringence may be half the real one, and a small one many times too small or of the wrong sign.", "The onsets share the error of HSE06's gap. In our tests on 150 semiconductors to which it gave 1 to 4 eV, HSE06 missed the measured gap by 0.3 eV on average, and was up to about 1 eV too narrow in ionic ones.", "The remaining notes are on the crystal's structure and ground state.", "The gap in r²SCAN+rVV10 is typically 20 to 30% too narrow, by our tests."], "values": {"refractive_index_at_long_wavelengths": 3.27, "electronic_permittivity": 10.7, "refractive_index_at_589_nm": 4.13, "refractive_index_at_589_nm_by_polarisation": {"across c": 4.64, "along c": 2.85}, "birefringence_at_long_wavelengths": 0.833, "birefringence_at_589_nm": 1.788, "abbe_number": null, "onset_of_direct_absorption_at_1_per_μm_eV": 2.14, "onset_above_band_gap_eV": 0.38, "onset_of_direct_absorption_at_10_per_μm_eV": 2.19, "direct_absorption_at_589_nm_per_μm": 0, "efficiency_of_an_ideal_solar_cell_0.5_μm_thick_by_direct_absorption_percent": 15.5}, "measured": ["Measured on MoS2 (P63/mmc): electronic permittivity 6.2 (single crystal, along c, oscillator fit to polarized infrared reflectance).", "Measured on MoS2 (2H, P63/mmc): electronic permittivity 15.2 (in the basal plane, infrared reflectivity).", "Measured on MoS2 (hexagonal, P63/mmc): refractive index 4.7 (at 589 nm, single value for anisotropic crystal).", "Measured on MoS2 (molybdenite, P63/mmc): refractive index 4.336 (in the basal plane).", "Measured on MoS2 (molybdenite, P63/mmc): refractive index 4.7 (at 589.3 nm).", "Measured on MoS2 (layered, uniaxial, P63/mmc): refractive index 4.07 (at 1550 nm, in the basal plane, spectroscopic ellipsometry).", "Measured on MoS2 (2H, P63/mmc): refractive index 4.336 (at 852 nm, in the basal plane).", "Measured on MoS2 (layered, uniaxial, P63/mmc): size of the birefringence 1.34 (at 1550 nm, optically negative, spectroscopic ellipsometry).", "Measured on MoS2 (P63/mmc): size of the birefringence 2.3 (single crystal)."], "structure": {"cell": {"a": 3.171, "c": 6.81}, "sites": [["Mo", "1a", 0, 0, 0], ["S", "2h", "1/3", "2/3", 0.2285]], "relaxed_in": "r²SCAN+rVV10", "starting_structure": "a calculated one from the Alexandria database"}, "ground_state": {"method": "r²SCAN+rVV10", "program": "dft", "energy_above_hull_meV_per_atom": 25, "magnetic_order": "none"}, "notes_on_the_results": {"notes": ["Every transition is moved up by 0.35 eV, which makes the least direct gap 2.14 eV, as in HSE06. The band gap in HSE06 is 1.76 eV, and without phonons nothing is absorbed between the two.", "The transition across r²SCAN+rVV10's least direct gap, at H, is allowed: its Kane energy 2|p|²/m is 2.78 eV, as a mean over polarisations (4.2 across c and 0.00 along c).", "Some polarisation reaches 1 per μm at 2.14 eV, and at 2.91 eV all of them do, a spread of 0.77 eV. By axis, it is first reached at 2.14 eV across c and 2.91 eV along c.", "Up to 9 eV, the mean ε₂, smoothed, has peaks of 23 at 3.3 eV, 12 at 5.8 eV and 4.4 at 8.7 eV.", "The mean index rises by 0.2396 from 656 to 486 nm, for an Abbe number of 13.2, which doesn't count, since the crystal absorbs at or near those wavelengths.", "Sunlight (AM1.5G) offers 20.8 mA/cm² above the band gap of 1.76 eV, of which a film 500 nm thick on a mirror, with no reflection at its front, absorbs 11.7 by direct transitions. With only the radiative loss of a perfect absorber with that gap, a film's efficiency would be 15.5%. With so indirect a gap a real film also absorbs with a phonon's help, as silicon does, and could be far more efficient.", "The remaining notes are on the crystal's structure and ground state.", "The crystal lies 25 meV per atom above another structure of this formula, a measured one (COD 1531960) in space group P6_3/mmc."]}, "run_times": {"this_property": ["HSE06 single point with band energies (3 atoms, 324 k-points, bands at 1 k-point): 11 s on 16 vCPUs (AMD EPYC).", "r²SCAN+rVV10 single point with independent-particle optics, 2 runs (3 atoms, 324 k-points): 6 s (1 k-point for the optics, 11 empty bands) and 22 s (18 empty bands) on 4 vCPUs (AMD EPYC).", "Together these used 4.8 vCPU-minutes."]}}